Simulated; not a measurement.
{"formula": "ZrMnCu4", "space_group": "F-43m", "property": "electric field gradients and quadrupole couplings", "method": {"name": "r²SCAN", "program": "dft", "known_error": "In our tests on 74 crystals, none a known magnet or with a U, 83 quadrupole couplings lay typically 10% from the measured ones, but small ones can be far off, and in four salts with nearly degenerate d orbitals Fe's Mössbauer splittings were mostly 1.6 to 3 times too large."}, "notes": ["The gradients are for atoms at rest. Vzz is the tensor's principal value of largest size. A coupling is the size of eQVzz/h, for the isotope's tabulated quadrupole moment Q (Stone, IAEA, INDC(NDS)-0833, 2021).", "The gradients are those of the magnetic state, whose order, uneven filling of the orbitals or slight distortion can give a site a gradient or an asymmetry that the structure's symmetry forbids. Where it makes a site's atoms differ, the largest is given. An NQR line leaves out the hyperfine field of that order, which would split it.", "The remaining notes are on the crystal's structure and ground state.", "r²SCAN can give a metal moments that are too large, or that the real one lacks, and can choose the wrong order."], "caution": "The crystal's structure or ground state is in some doubt; see the notes after the results.", "values": {"sites": {"Zr": {"Vzz_1e21_V_per_m2": 0.0}, "Mn": {"Vzz_1e21_V_per_m2": 0.0}, "Cu": {"Vzz_1e21_V_per_m2": -3.91, "asymmetry": 0.0, "Vzz_axis": "along ⟨111⟩", "isotope": "63Cu", "quadrupole_coupling_size_MHz": 20.8, "highest_NQR_line_MHz": 10.4}}}, "structure": {"cell": {"a": 6.925}, "sites": [["Zr", "4a", 0, 0, 0], ["Mn", "4c", 0.25, 0.25, 0.25], ["Cu", "16e", 0.6244, 0.6244, 0.6244]], "relaxed_in": "r²SCAN", "starting_structure": "a calculated one from the Alexandria database"}, "ground_state": {"method": "r²SCAN", "program": "dft", "energy_above_hull_meV_per_atom": 32, "magnetic_order": "ferromagnetic", "kind_of_order_is_decided_in_this_method": false}, "notes_on_the_results": {"notes": ["Among the atoms of Cu, Vzz lies along 4 different directions.", "By Löwdin's projections, Cu's d orbitals hold 9.72 electrons, and dxy + dx²−y² − (dxz + dyz)/2 − dz² is −0.03, with z along the axis of Vzz. These counts move charge from anions to cations, so they compare only between sites with like neighbours, and to about 0.03 electron. A positive imbalance makes Vzz more positive, but uneven p orbitals, which aren't counted, often outweigh it.", "The remaining notes are on the crystal's structure and ground state.", "The magnetic order is undecided, since the lowest states are too close to rank with confidence."]}, "run_times": {"this_property": ["r²SCAN single point with electric field gradients (6 atoms, 17×17×17 k-mesh, spin-polarised): 31 s on 16 vCPUs (AMD EPYC).", "r²SCAN single point with electric field gradients (6 atoms, 13×13×13 k-mesh, spin-polarised): 62 s on 4 vCPUs (AMD EPYC).", "r²SCAN single point (6 atoms, 10×10×10 k-mesh, spin-polarised): 37 s on 4 vCPUs (AMD EPYC).", "Together these used 15 vCPU-minutes."]}}